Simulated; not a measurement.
{"formula": "LiCrPO4", "space_group": "P2_1/m", "property": "effective masses", "method": {"name": "r²SCAN+U without spin–orbit coupling or phonons, as the bare bands' conductivity masses, averaged over each edge's carriers at 300 K", "program": "The DFT code and BoltzTraP2 26.3.1"}, "notes": ["A carrier's mass is the harmonic mean over directions.", "The distance to the next band is the least at one k-point, among the states within 0.1 eV of the edge.", "The moments are held in their order, which a real crystal may have lost at 300 K. Another order, even of nearly the same energy, can halve or double a heavy mass.", "Values are capped at 50 mₑ. A heavier mass is only rough, and the interpolation's noise can make it far too light.", "These masses can depend strongly on the U, and with the same U two codes differed by a quarter in one of our tests. Real carriers in such a crystal may hop as small polarons, which are left out.", "The remaining notes are on the crystal's structure and ground state.", "In our tests on oxides, the gap in r²SCAN with a U missed measured ones by 0.5 eV on average, and was about as often too wide as too narrow.", "r²SCAN+U can choose the wrong magnetic order, or give one to a crystal that really has none.", "With a U, an order of the d orbitals can distort a crystal far more than it really does."], "caution": "Some of these results are doubtful; see the notes after them.", "structure": {"cell": {"a": 4.814, "b": 6.107, "c": 5.319, "beta": 110.18}, "sites": [["Li", "2e", 0.2995, 0.25, 0.639], ["Cr", "2a", 0, 0, 0], ["P", "2e", 0.6318, 0.25, 0.3274], ["O", "2e", 0.2836, 0.25, 0.1944], ["O", "2e", 0.6977, 0.25, 0.6296], ["O", "4f", 0.2435, 0.544, 0.7603]], "relaxed_in": "r²SCAN+U (U = 1 eV on Cr)", "starting_structure": "a calculated one from the Materials Project"}, "values": {"electron_mass_mₑ": 11, "electron_masses_by_direction_mₑ": {"along b": 8.7, "at 3° from the normal to the ab plane": 8.8, "at 3° from a": 20}, "electron_density_of_states_mass_mₑ": 7.8, "effective_density_of_conduction_states_at_300_K_per_cm3": 5.4e+20, "distance_to_the_next_conduction_band_of_its_spin_eV": 0.0, "hole_mass_mₑ": 10, "hole_masses_by_direction_mₑ": {"along c": 4.7, "along b": 13, "normal to the bc plane": "over 50"}, "hole_density_of_states_mass_mₑ": 13, "effective_density_of_valence_states_at_300_K_per_cm3": 1.2e+21, "distance_to_the_next_valence_band_of_its_spin_eV": 0.0}, "ground_state": {"method": "r²SCAN+U", "program": "dft", "energy_above_hull_meV_per_atom": 45, "magnetic_order": "antiferromagnetic"}, "notes_on_the_results": {"notes": ["Holes: 4.74 mₑ along c, 13.4 along b and 130 normal to the bc plane, with a harmonic mean of 10.2. Their density-of-states mass, with all bands and valleys, is 13.4 mₑ. At the edge's own wavevector, the next band of its spin lies 0.19 eV lower. Among the states within 0.1 eV of the edge, that vertical distance falls to zero.", "The gap of these bands, 2.40 eV, is well under HSE06's, 4.23, but HSE06 can overstate the gaps of such compounds, so either may be the nearer.", "The magnetic cell is twice as large as the crystal's primitive cell. That folds the bands, so the next band can be the same one, brought from another wavevector.", "The remaining notes are on the crystal's structure and ground state.", "The crystal's relaxation began in space group Cmcm with 14 atoms in the primitive cell, and didn't keep that symmetry.", "In rougher runs, whose k-points may differ, another magnetic order lies only 1.1 meV per Cr above the one that is given, and has a gap in r²SCAN+U that is about 0.4 eV narrower."], "on_the_method": {"known_error": "We have no test on magnets or on bands as narrow as its electrons' and holes', whose masses depend strongly on the functional and the U, and whose real carriers often hop as small polarons."}}, "run_times": {"this_property": ["r²SCAN+U single point with band energies, 5 runs (28 atoms, 126 k-points, spin-polarised): from 17 s (bands at 63 k-points) to 3.6 min (bands at 119 k-points) on 16 vCPUs, summing to 9.2 min.", "BoltzTraP2, band interpolation and Boltzmann transport (28 atoms, 8 bands, 446 irreducible k-points): 6 s on 4 vCPUs (Intel Xeon).", "Together these used 2.5 vCPU-hours."]}}